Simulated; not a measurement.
{"formula": "Fe7Ge3", "space_group": "C2/m", "property": "orbital make-up of the electronic states", "method": {"name": "r²SCAN, with Löwdin's projections of the states", "program": "our DFT code", "known_error": "In our tests on 61 crystals, our DFT code and VASP agreed within 0.05 eV on a centre and 1 point on a share nine times in ten, but another choice of orbitals often changes a share by 10 to 60% of itself, and typically moves a centre by 0.1 eV, or by 0.3 for an early metal's d and 0.7 for a metal's p."}, "notes": ["Our DFT code projects the states on free atoms' orbitals, made orthogonal by Löwdin's method, and our own script averages over energy, so counts and shares are approximate.", "A shell's centre is the mean energy of the middle 80% of its filled states, over all its element's atoms, and its marks are the means around their 10% and 90% points. Its count includes its share of the bonds, so a formally empty shell has one too.", "Energies are from the Fermi level, and states are counted down to −12 eV, or −17 for Ge 4s and Ge 4p. A shell may have gaps between its marks, so its centre is a mean and needn't be a level. Weight in a distant band can pull a mark far out, and the centre too.", "Densities of states are of both spins, and are converged to about 5%, except beside narrow peaks and in dips. Those at the Fermi level are averaged over about 0.1 eV, so beside a steep edge they take in its tail.", "The rest of the states lies in shells that aren't named, such as most elements' outer s, or in no orbital, as between the atoms. Most metals' empty p shells aren't projected on, so their neighbours' counts and shares take in part of that weight.", "The remaining notes are on the crystal's structure and ground state.", "r²SCAN puts the magnetic metals Cr, Fe and Co too low in energy beside many of their compounds, so one that has been made can seem unstable, most of all where that element is among its competing phases.", "r²SCAN can give a metal moments that are too large, or that the real one lacks, and can choose the wrong order."], "caution": "The crystal's structure or ground state is in some doubt; see the notes after the results.", "structure": {"cell": {"a": 13.385, "b": 3.663, "c": 5.261, "beta": 103.15}, "sites": [["Fe", "2a", 0, 0, 0], ["Fe", "4i", 0.1992, 0, 0.6162], ["Fe", "4i", 0.4031, 0, 0.69], ["Fe", "4i", 0.3974, 0, 0.1846], ["Ge", "2c", 0, 0, 0.5], ["Ge", "4i", 0.1944, 0, 0.1306]], "relaxed_in": "r²SCAN", "starting_structure": "a calculated one from the Alexandria database"}, "values": {"filled_shells": {"Fe 3d": {"electrons_per_atom": 6.8, "centre_eV": -3.0, "lower_mark_eV": -5.1, "upper_mark_eV": -1.1}, "Ge 4s": {"electrons_per_atom": 1.5, "centre_eV": -9.87, "lower_mark_eV": -12.1, "upper_mark_eV": -3.9}, "Ge 4p": {"electrons_per_atom": 3.3, "centre_eV": -4.62, "lower_mark_eV": -7.6, "upper_mark_eV": -1.3}}, "states_at_the_fermi_level_per_eV_per_atom": 0.51, "mean_states_per_eV_per_atom_in_ranges_from_the_fermi_level": {"−1.5 to 0 eV": 0.63, "−0.3 to 0 eV": 0.43, "0 to 0.3 eV": 0.58, "0 to 1.5 eV": 0.89}, "shares_at_the_fermi_level_percent": {"Fe 3d": 74, "Ge 4p": 16, "Ge 4s": 3, "the rest": 8}, "states_at_the_fermi_level_per_eV_per_atom_of_its_element": {"Fe 3d": 0.54, "Ge 4s": 0.049, "Ge 4p": 0.26}}, "ground_state": {"method": "r²SCAN", "program": "our DFT code", "energy_above_hull_meV_per_atom": 61, "magnetic_order": "ferromagnetic"}, "notes_on_the_results": {"notes": ["Within 1.5 eV of the Fermi level the density of states, per eV and atom and averaged over about 0.1 eV, is highest (1.26) at +1.30 eV. Within 1.5 eV of the Fermi level it is lowest (0.36) at −0.35 eV.", "The remaining notes are on the crystal's structure and ground state.", "The crystal's relaxation moved far from the starting structure."]}, "run_times": {"this_property": ["Our DFT code, r²SCAN single point with density of states (10 atoms, 700 k-points, 4,693-point k-mesh for the density of states, spin-polarised): 3.0 min on 16 vCPUs (AMD EPYC)."]}}